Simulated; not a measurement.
{"formula": "CsAuCl3", "space_group": "Pm-3m", "property": "plasma frequency and Fermi velocity", "method": {"name": "r²SCAN+rVV10", "program": "The DFT code and BoltzTraP2 26.3.1", "known_error": "In our tests on 28 metals, its plasma frequencies missed the measured ones by 13% in the median and were mostly too high, most of all in the magnets Fe and FeSn, at 1.7 and 2.6 times the measured."}, "notes": ["BoltzTraP2 interpolated the bands from 70 irreducible k-points. The sums over the Fermi surface are at 300 K, without spin–orbit coupling. The plasma frequency is Drude's, unscreened. All electrons are taken to have one mean free path λ, which isn't calculated. Correlations that make electrons heavier are left out."], "caution": "The crystal's structure or ground state is in some doubt; see the notes after the results.", "values": {"plasma_frequency_eV": 3.91, "rms_fermi_velocity_1e5_m_per_s": 9.24, "resistivity_times_mean_free_path_1e-16_ohm_m2": 29.8}, "structure": {"cell": {"a": 5.105}, "sites": [["Cs", "1a", 0, 0, 0], ["Au", "1b", 0.5, 0.5, 0.5], ["Cl", "3c", 0, 0.5, 0.5]], "relaxed_in": "r²SCAN+rVV10", "starting_structure": "a calculated one from the Materials Project"}, "ground_state": {"method": "r²SCAN+rVV10", "program": "dft", "energy_above_hull_meV_per_atom": 45, "magnetic_order": "none"}, "notes_on_the_results": {"notes": ["On their own k-mesh, these sums have 0.18 states per eV and atom at the Fermi level.", "The remaining notes are on the crystal's structure and ground state.", "The crystal lies 45 meV per atom above another structure of this formula, a measured one (COD 1010201) in space group I4/mmm.", "In our runs, under 1% of the halogen-rich crystals that began from a measured structure were metals without moments. So the real crystal may distort, split its valences or take moments, and have a gap, though HSE06 seldom opened one in such a metal's own structure."]}, "run_times": {"this_property": ["r²SCAN+rVV10 single point with band energies, 2 runs (5 atoms, 500 k-points): 8 s (bands at 35 k-points) and 12 s (bands at 70 k-points) on 4 vCPUs (AMD EPYC).", "r²SCAN+rVV10 single point with band energies (5 atoms, 500 k-points, bands at 320 k-points): 12 s on 16 vCPUs (AMD EPYC).", "BoltzTraP2, band interpolation and Boltzmann transport, 2 runs (5 atoms, 2 bands): 5 s (35 irreducible k-points) and 6 s (70 irreducible k-points) on 4 vCPUs (AMD EPYC).", "Together these used 5.3 vCPU-minutes."]}}